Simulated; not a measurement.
{"formula": "Pd4AuBi", "space_group": "C2/m", "property": "orbital make-up of the electronic states", "method": {"name": "r²SCAN, with Löwdin's projections of the states", "program": "our DFT code", "known_error": "In our tests on 61 crystals, our DFT code and VASP agreed within 0.05 eV on a centre and 1 point on a share nine times in ten, but another choice of orbitals often changes a share by 10 to 60% of itself, and typically moves a centre by 0.1 eV, or by 0.3 for an early metal's d and 0.7 for a metal's p."}, "notes": ["Our DFT code projects the states on free atoms' orbitals, made orthogonal by Löwdin's method, and our own script averages over energy, so counts and shares are approximate.", "A shell's centre is the mean energy of the middle 80% of its filled states, over all its element's atoms, and its marks are the means around their 10% and 90% points. Its count includes its share of the bonds, so a formally empty shell has one too.", "Energies are from the Fermi level, and states are counted down to −12 eV, or −17 for Bi 6s and Bi 6p. A shell may have gaps between its marks, so its centre is a mean and needn't be a level. Weight in a distant band can pull a mark far out, and the centre too.", "Densities of states are of both spins, and are converged to about 5%, except beside narrow peaks and in dips. Those at the Fermi level are averaged over about 0.1 eV, so beside a steep edge they take in its tail.", "The rest of the states lies in shells that aren't named, such as most elements' outer s, or in no orbital, as between the atoms. Most metals' empty p shells aren't projected on, so their neighbours' counts and shares take in part of that weight.", "These states are calculated without spin–orbit coupling, which would split Au 5d and Bi 6p."], "structure": {"cell": {"a": 4.943, "b": 8.676, "c": 4.912, "beta": 105.54}, "sites": [["Pd", "4g", 0, 0.3306, 0], ["Pd", "4h", 0, 0.1648, 0.5], ["Au", "2a", 0, 0, 0], ["Bi", "2d", 0, 0.5, 0.5]], "relaxed_in": "r²SCAN", "starting_structure": "a calculated one from the Alexandria database"}, "values": {"filled_shells": {"Pd 4d": {"electrons_per_atom": 9.4, "centre_eV": -2.47, "lower_mark_eV": -4.6, "upper_mark_eV": -0.9}, "Au 5d": {"electrons_per_atom": 9.7, "centre_eV": -4.34, "lower_mark_eV": -5.5, "upper_mark_eV": -1.9}, "Bi 6s": {"electrons_per_atom": 1.7, "centre_eV": -11.36, "lower_mark_eV": -12.4, "upper_mark_eV": -2.6}, "Bi 6p": {"electrons_per_atom": 3.0, "centre_eV": -4.48, "lower_mark_eV": -6.4, "upper_mark_eV": -1.1}}, "states_at_the_fermi_level_per_eV_per_atom": 0.44, "mean_states_per_eV_per_atom_in_ranges_from_the_fermi_level": {"−1.5 to 0 eV": 1.28, "−0.3 to 0 eV": 0.43, "0 to 0.3 eV": 0.48, "0 to 1.5 eV": 0.36}, "shares_at_the_fermi_level_percent": {"Pd 4d": 52, "Bi 6p": 19, "Au 5d": 6, "Bi 6s": 4, "the rest": 20}, "states_at_the_fermi_level_per_eV_per_atom_of_its_element": {"Pd 4d": 0.34, "Au 5d": 0.15, "Bi 6s": 0.1, "Bi 6p": 0.5}}, "ground_state": {"method": "r²SCAN", "program": "our DFT code", "energy_above_hull_meV_per_atom": 27, "magnetic_order": "none"}, "notes_on_the_results": {"notes": ["Within 1.5 eV of the Fermi level the density of states, per eV and atom and averaged over about 0.1 eV, is highest (2.08) at −0.85 eV. Within 1.5 eV of the Fermi level it is lowest (0.29) at +1.15 eV."]}, "run_times": {"this_property": ["Our DFT code, r²SCAN single point with density of states (6 atoms, 648 k-points, 3,584-point k-mesh for the density of states): 17 s on 16 vCPUs (AMD EPYC)."]}}